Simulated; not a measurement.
{"formula": "Sn2GeI6", "space_group": "P-31m", "property": "Bader charges", "method": {"name": "r²SCAN+rVV10, with Bader's analysis of the density", "program": "our DFT code", "known_error": "In our tests on over 100 crystals, our DFT code's and VASP's mean charges of an element differed by 0.01 e in the median, and by about 0.3 e at most, in perchlorates, where our DFT code's match a calculation with all the electrons."}, "notes": ["A Bader charge is not an oxidation state: in a salt it's usually smaller, and in an alloy it also counts how the atoms share the space.", "Our own script averages the atoms' charges, and gives any maximum of the density on a bond between two like atoms of a non-metal or metalloid to those atoms.", "The values leave out spin–orbit coupling.", "The remaining notes are on the crystal's structure and ground state.", "The gap of a halide in r²SCAN+rVV10 is typically 25 to 35% too narrow, by our tests.", "With spin–orbit coupling a gap in r²SCAN+rVV10 is usually too narrow, so it needn't be nearer the real one than the gap without."], "structure": {"cell": {"a": 7.618, "c": 6.999}, "sites": [["Sn", "2c", "1/3", "2/3", 0], ["Ge", "1a", 0, 0, 0], ["I", "6k", 0.3176, 0, 0.2596]], "relaxed_in": "r²SCAN+rVV10", "starting_structure": "a calculated one from the Alexandria database"}, "values": {"mean_charges_e": {"Sn": 0.96, "Ge": 0.76, "I": -0.45}, "mean_basin_volumes_Å3": {"Sn": 24.9, "Ge": 19.6, "I": 46.8}}, "ground_state": {"method": "r²SCAN+rVV10", "program": "our DFT code", "energy_above_hull_meV_per_atom": 5, "magnetic_order": "none"}, "run_times": {"this_property": ["Our DFT code, r²SCAN+rVV10 single point with Bader charges (9 atoms, 150 k-points): 44 s on 4 vCPUs (Intel Xeon)."]}}